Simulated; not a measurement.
{"reaction": "GaCl3(NHMe2) → GaCl3 + HNMe2", "what": "Loss of NHMe2 from trichloro(dimethylamine)gallium as a neutral molecule, in the gas", "ligands": {"NHMe2": "dimethylamine"}, "about": "Each species is calculated as one uncharged molecule in vacuum, in its lowest form found, whatever its form in a real solid, liquid or vapour. Molecules are chosen to fill series, and some have never been made.", "series": ["Loss of NHMe2 from MCl3(NHMe2) as a neutral molecule, in the gas", "Loss of L from GaCl3L as a neutral molecule, in the gas", "Loss of NHMe2 from Ga(NHMe2)Z3 as a neutral molecule, in the gas"], "method": {"program": "The DFT code, in Gaussian basis sets, with all electrons and scalar relativity (X2C).", "structures": "Shapes, conformers and spins were searched with the learned potential OrbMol-v2. The lowest few of each spin were then relaxed in PBE0-D3(BJ), which also gave the harmonic vibrations. That used x2c-TZVPPall on C and H, and the energies' basis on other atoms.", "energies": "Single points on those structures, each with a search for lower electronic states, in x2c-TZVPPall (quadruple zeta from K on) with added diffuse functions, and with no counterpoise correction. Open shells are unrestricted, and so is a singlet where that lowers it. Each species has the spin that is lowest in ωB97M-V, which is the main method. ωB97M(2) is a double hybrid.", "CCSD(T)": "On restricted Hartree–Fock orbitals, in x2c-TZVPPall, plus MP2's change on going to x2c-QZVPPall with added diffuse functions. Hf to Hg instead have cc-pwCVTZ-PP and cc-pwCVQZ-PP, with core potentials. The valence is correlated, with any shells just under it, and the rest is frozen. It isn't extrapolated to a complete basis.", "thermal_terms": "An ideal gas at 1 bar, of rigid rotors with PBE0-D3(BJ)'s unscaled harmonic vibrations. The entropy of modes under about 100 cm⁻¹ is damped by Grimme's formula. Only one conformer counts, so entropies and free energies of floppy molecules are rough. All the methods share these terms, and the spin–orbit shift.", "charges_and_bond_orders": "Intrinsic charges and spin populations come from the DFT code's own form of intrinsic atomic orbitals, and bond orders are Wiberg–Mayer indices in similar orbitals.", "spin_orbit_coupling": "Only degenerate radicals' first-order lowering is counted, from their PBE0 orbitals, or for a free atom from the DFT code's built-in PBE atom."}, "check_against_measurements": "On 25 measured binding enthalpies of neutral ligands (mostly CO on transition metals, and amines and ethers on group 13), ωB97M-V is off by a mean of 13 kJ/mol (12%), and misses the marks that were set beforehand. Its changes between like molecules are 52% off, and 23 of the 27 clear ones have the right sign. The other methods' mean errors are PBE0-D3(BJ) 14% (a miss), r²SCAN-D4 17% (a miss), ωB97M(2) 27% (a miss), CCSD(T) 9.9% on 18. CCSD(T)'s leaves out 2 cases with a free Cu atom or opposed spins, withheld by a rule made after this check showed that such values can be far off.", "check_of_the_search": "Of 139 random reactions that were searched again, with 2.5 times the effort and other random starts, 0 of 263 species and 2 of 32 saddles came out over 4 kJ/mol lower. The largest fall in a barrier was 41 kJ/mol (13%). The reaction enthalpies moved by a mean of 0.1 kJ/mol (0.04%). That leaves out 1 whose repeat hadn't ended.", "products_less_reactants": {"enthalpy_at_298_K_kJ_per_mol": {"ωB97M-V": 156.6, "PBE0-D3(BJ)": 154.3, "r²SCAN-D4": 156.4, "ωB97M(2)": 160.6, "CCSD(T)": 161.7}, "agreement": "The 5 values agree on its sign. They span 7 kJ/mol, or 5% of ωB97M-V's.", "its_parts_kJ_per_mol": {"ωB97M-V electronic energy": 166.6, "spin–orbit shift": 0.0, "PBE0-D3(BJ) zero-point energy": -10.5, "heating to 298 K": 0.5}, "PBE0-D3(BJ)_entropy_at_298_K_J_per_mol_K": 164, "ωB97M-V_Gibbs_energy_at_1_bar_kJ_per_mol": {"298 K": 108, "500 K": 73, "700 K": 39}, "D3(BJ)_dispersion's_part_of_PBE0's_value_kJ_per_mol": 18.6}, "the_broken_bond_in_PBE0-D3(BJ)": {"ligand": "NHMe2", "distances_Å": {"Ga–N": 2.049}, "bond_order": 0.45, "relaxed_force_constant_N_per_m": 136, "ligand's_intrinsic_charge_e": 0.32, "ligand's_Bader_charge_e": 0.17, "electronic_energy_to_part_the_unrelaxed_fragments_kJ_per_mol": 201, "their_relaxation_afterwards_kJ_per_mol": {"the rest": -32, "the ligand": -4}}, "ceilings_on_the_rate": {"method": "A rough ceiling, as no path was searched: the equilibrium constant, times the rate at which the two products would rejoin if every collision of hard spheres 5 Å across did so, and at most kT/h. A barrier to rejoining, a change of spin or the need to line up makes the real rate lower, perhaps by powers of ten. It's the forward rate alone, in the high-pressure limit, so a small molecule at a reactor's pressure can be far slower, and a surface far faster. The rates aren't checked against measurements, and an error of 10 kJ/mol changes one 8-fold at 300 °C. The methods share their entropies, whose error can be tenfold too, and isn't in the spread.", "200 °C": {"log10_of_the_rate_per_s": {"ωB97M-V": 1.2, "PBE0-D3(BJ)": 1.5, "r²SCAN-D4": 1.2, "ωB97M(2)": 0.8, "CCSD(T)": 0.7}, "spread_across_methods_in_powers_of_ten": 0.8, "in_ωB97M-V": {"set_by": "the products' parting", "ΔH_kJ_per_mol": 154, "log10_of_the_prefactor_of_exp(−ΔH/RT)_per_s": 18.3}}, "300 °C": {"log10_of_the_rate_per_s": {"ωB97M-V": 4.2, "PBE0-D3(BJ)": 4.4, "r²SCAN-D4": 4.2, "ωB97M(2)": 3.9, "CCSD(T)": 3.8}, "spread_across_methods_in_powers_of_ten": 0.7, "in_ωB97M-V": {"set_by": "the products' parting", "ΔH_kJ_per_mol": 153, "log10_of_the_prefactor_of_exp(−ΔH/RT)_per_s": 18.2}}, "400 °C": {"log10_of_the_rate_per_s": {"ωB97M-V": 6.3, "PBE0-D3(BJ)": 6.5, "r²SCAN-D4": 6.3, "ωB97M(2)": 6.0, "CCSD(T)": 5.9}, "spread_across_methods_in_powers_of_ten": 0.6, "in_ωB97M-V": {"set_by": "the products' parting", "ΔH_kJ_per_mol": 152, "log10_of_the_prefactor_of_exp(−ΔH/RT)_per_s": 18.1}}}, "species": [{"species": "GaCl3(NHMe2)", "name": "trichloro(dimethylamine)gallium", "formula": "C2H7Cl3GaN", "spin": "singlet", "starts_relaxed": {"by the learned potential": 32, "by DFT, until clearly higher": 1}, "in_PBE0-D3(BJ)": {"bonds_to_the_centre": [{"ligand": "Cl", "count": 3, "distances_Å": {"Ga–Cl": 2.151}, "bond_order": 0.87, "relaxed_force_constant_N_per_m": 218, "ligand's_intrinsic_charge_e": -0.36}, {"ligand": "NHMe2", "count": 1, "distances_Å": {"Ga–N": 2.049}, "bond_order": 0.45, "relaxed_force_constant_N_per_m": 136, "ligand's_intrinsic_charge_e": 0.32}], "angles_degrees": {"Cl–Ga–Cl": [115, 116], "Cl–Ga–N": [102]}, "centre's_charge_e": {"intrinsic": 0.77, "Bader": 1.66}, "dipole_moment_D": 6.51, "highest_filled_level_eV": -8.54, "orbital_gap_eV": 7.73, "zero_point_energy_kJ_per_mol": 263.7, "entropy_at_298_K_J_per_mol_K": 432, "strongest_harmonic_infrared_bands_[cm⁻¹,km/mol]": [[416, 104], [423, 59], [931, 42], [1048, 58], [3060, 50]], "atoms_Å": "Ga 0.000 0.000 0.000; Cl 0.031 -0.825 -1.987; Cl -0.392 -1.384 1.601; Cl -0.928 1.930 0.217; C 2.455 1.467 -0.641; N 1.976 0.447 0.306; C 2.816 -0.761 0.288; H 1.827 2.352 -0.564; H 3.495 1.725 -0.432; H 2.377 1.065 -1.650; H 1.994 0.840 1.242; H 2.447 -1.467 1.028; H 3.857 -0.507 0.498; H 2.747 -1.215 -0.700"}}, {"species": "GaCl3", "name": "gallium trichloride", "formula": "Cl3Ga", "spin": "singlet", "starts_relaxed": {"by the learned potential": 16, "by DFT, until clearly higher": 3}, "in_PBE0-D3(BJ)": {"bonds_to_the_centre": [{"ligand": "Cl", "count": 3, "distances_Å": {"Ga–Cl": 2.102}, "bond_order": 1.0, "relaxed_force_constant_N_per_m": 270, "ligand's_intrinsic_charge_e": -0.28}], "angles_degrees": {"Cl–Ga–Cl": [120]}, "centre's_charge_e": {"intrinsic": 0.84, "Bader": 1.62}, "dipole_moment_D": 0.01, "highest_filled_level_eV": -9.49, "orbital_gap_eV": 7.36, "zero_point_energy_kJ_per_mol": 10.2, "entropy_at_298_K_J_per_mol_K": 325, "strongest_harmonic_infrared_bands_[cm⁻¹,km/mol]": [[124, 14], [140, 11], [467, 178]], "atoms_Å": "Ga 0.000 0.000 0.000; Cl 0.460 -2.047 0.132; Cl -1.877 0.615 -0.720; Cl 1.421 1.433 0.589"}}, {"species": "HNMe2", "name": "dimethylamine", "formula": "C2H7N", "smiles": "CNC", "spin": "singlet"}], "run_times": ["search over shapes, conformers and spins, with the learned potential OrbMol-v2, 3 runs (4 to 14 atoms): 16 to 46 s each on 4 vCPUs (AMD EPYC, Intel Xeon).", "PBE0-D3(BJ) relaxations and vibrations, in the DFT code (14 atoms): 153 s on 8 vCPUs (AMD EPYC).", "single points in four functionals, with PBE0's charges and bond orders, in the DFT code (14 atoms): 93 s on 8 vCPUs (AMD EPYC).", "PBE0-D3(BJ) relaxations and vibrations, in the DFT code, 2 runs (4 to 10 atoms): 17 to 84 s each on 4 vCPUs (AMD EPYC).", "single points in four functionals, with PBE0's charges and bond orders, in the DFT code, 2 runs (4 to 10 atoms): 20 to 28 s each on 4 vCPUs (AMD EPYC).", "CCSD(T) in a triple-zeta basis, and MP2 in a quadruple-zeta one, in the DFT code (14 atoms): 207 s on 16 vCPUs (AMD EPYC).", "CCSD(T) in a triple-zeta basis, and MP2 in a quadruple-zeta one, in the DFT code, 2 runs (4 to 10 atoms): 9 to 11 s each on 8 vCPUs (AMD EPYC).", "PBE0-D3(BJ) single points of the two unrelaxed fragments, in the DFT code (4 atoms): 10 s on 4 vCPUs (AMD EPYC)."]}